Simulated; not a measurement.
{"formula": "Ca3Cu2", "space_group": "Cmc2_1", "property": "optical response and colour of a metal", "method": {"name": "r²SCAN+rVV10", "program": "dft", "known_error": "In our tests on 21 metals, its reflectance near 633 nm missed the measured one by 4 percentage points in the median, but by 19 to 28 in copper, TiN and AuAl₂, and in an earlier test by 38 in VN."}, "notes": ["The spectrum is that of independent particles, without local fields or spin–orbit coupling. The free electrons' damping isn't calculated, but taken as 0.1 eV. The transitions between bands are smeared by 0.1 eV, and their lifetimes, which would smooth peaks and dips, are left out.", "A reflectance is a flat surface's at normal incidence, and the colour is that of its mirror reflection in daylight. They and ε are means over polarisations. The film is free-standing and has that mean ε, and the sunlight is AM1.5G. The sphere is far smaller than the wavelength, and a value for a range is a mean over photon energy.", "r²SCAN+rVV10 puts the filled d bands of Cu too high, so any transitions from them begin too low, in a true metal by some tenths of an eV. Local fields would change ε most for light polarised perpendicular to its layers.", "The lowest plasmon is taken as the first energy at which ε₁ rises through zero with an ε₂ under 2, or under 5 if that zero is sharp. The strongest peak of energy loss can lie far higher. Over 8 eV ε₁ often grazes zero, so the plasmon can be many eV wide, and another zero could have counted. Its energy hasn't been tested against measurement."], "caution": "The crystal's structure or ground state is in some doubt; see the notes after the results.", "structure": {"cell": {"a": 4.149, "b": 22.192, "c": 5.934}, "sites": [["Ca", "4a", 0, 0.056, -0.0023], ["Ca", "4a", 0, 0.2258, 0.2389], ["Ca", "4a", 0, 0.3958, 0], ["Cu", "4a", 0, 0.1733, 0.766], ["Cu", "4a", 0, 0.3466, 0.4726]], "relaxed_in": "r²SCAN+rVV10", "starting_structure": "a guess, made by putting other elements into another crystal's structure, and relaxing or resizing it with learned potentials"}, "values": {"unscreened_plasma_energy_of_free_electrons_eV": 3.5, "least_unscreened_plasma_energy_over_polarisations_eV": 3.1, "polarisation_of_plasmon_and_onset": "along a", "lowest_plasmon_eV": 8.75, "interband_onset_eV": null, "reflectance_percent": {"450 nm": 59, "550 nm": 69, "633 nm": 74, "650 nm": 75}, "permittivity_at_633_nm": {"ε1": -10, "ε2": 6.4}, "interband_ε2": {"0.5 eV": 107, "0.75 eV": 51, "1 eV": 26, "1.25 eV": 17, "1.5 eV": 12, "2 eV": 6.0, "3 eV": 3.1, "5 eV": 2.6}, "plasmonic_quality_−ε1/ε2_at_633_nm": 1.6, "colour_CIELAB": {"L*": 87, "a*": 0, "b*": 9, "C*": 9}, "sunlight_absorbed_by_an_opaque_piece_percent": 28, "daylight_through_a_10_nm_film_percent": 52, "width_of_hyperbolic_range_eV": 0.0, "absorption_of_a_small_sphere_in_water_um2_per_um3": {"400 to 700 nm": 50, "700 to 1350 nm": 4.7}, "mean_interband_ε2_from_800_to_2500_nm": 37}, "ground_state": {"method": "r²SCAN+rVV10", "program": "dft", "energy_above_hull_meV_per_atom": 0, "magnetic_order": "none"}, "notes_on_the_results": {"notes": ["The DFT code found the electrons' ground state again for the spectrum, with its own PAW datasets, at the structure that an earlier build had relaxed. The spectrum's ε₁ includes, at each photon energy, the part from the empty bands above those that are summed, and from the atoms' cores where their datasets allow that.", "The free electrons' plasma energy is 3.50 eV (3.8 along a, 3.6 along b and 3.1 along c). The plasmon is given for light polarised along a, where the crystal conducts best. With the transitions between bands, the lowest plasmon lies at 8.75 eV, where that polarisation's ε₁ rises through zero and ε₂, with the free electrons' part, is 0.87.", "For light polarised along a, the ε₂ of the transitions between bands is already over 1 at 0.3 eV, the lowest energy that is looked at, so no onset is given. A clear window, in which it stays under 1 just above the plasmon, is looked for only where the plasmon lies under 5 eV.", "At 633 nm, depending on the polarisation, it reflects 79% along a, 71% along b and 72% along c, a contrast of 7 points by the unrounded values.", "The absorption of a small sphere of it in water has no strong, clear peak between 0.5 and 5 eV. The sphere's plasmon needs ε₁ near −3.5 and a small ε₂.", "ε₁ only grazes zero at the plasmon of 8.75 eV, so a small change in ε₁ would remove that crossing. At energies just above the plasmon it stays under 0.02, and it turns negative again at 8.86 eV. Its widest positive stretch after that is from 9.24 eV to the spectrum's end, at 22.77 eV.", "The remaining notes are on the crystal's structure and ground state.", "Learned potentials relaxed some other structures of this formula and put them higher, and DFT didn't calculate them, so one may still be lower."]}, "run_times": {"this_property": ["r²SCAN+rVV10 single point with independent-particle optics (10 atoms, 288 k-points, 107 empty bands, k·p interpolation between the k-points): 57 s on 16 vCPUs (Intel Xeon)."]}}